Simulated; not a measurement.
{"formula": "RuAl", "space_group": "Pm-3m", "property": "relaxed structure and ground state", "method": {"name": "vdW-DF3-opt2", "program": "VASP 6.6.1", "in_general": "The crystal is relaxed with density functional theory in VASP, a plane-wave PAW code, using vdW-DF3-opt2, a nonlocal van der Waals functional, with spin. DFT starts from a learned potential's guess (PET-MAD or PET-OMat) where that lies near the starting structure, and from the starting structure too where the guess goes far. A few collinear magnetic orders are tried wherever a moment survives, and the relaxation keeps the starting symmetry unless such an order lowers it. All this is at 0 K, for perfectly ordered crystals, without zero-point energy, spin–orbit coupling or a Hubbard U. VASP gives the energies, forces and stresses, and our own optimiser moves the atoms and the cell, with the stress corrected for the finite cutoff."}, "structure": {"cell": {"a": 2.988}, "sites": [["Ru", "1a", 0, 0, 0], ["Al", "1b", 0.5, 0.5, 0.5]], "relaxed_in": "vdW-DF3-opt2", "starting_structure": "a measured one from the Crystallography Open Database", "before_relaxation": {"space_group": "Pm-3m", "cell": {"a": 2.992}, "sites": [["Ru", "1a", 0, 0, 0], ["Al", "1b", 0.5, 0.5, 0.5]]}}, "values": {"volume_Å3_per_atom": 13.34, "density_g_per_cm3": 7.97, "formation_energy_eV_per_atom": -0.634, "band_gap_eV": 0.0, "magnetic_order": "none"}, "measured": ["Measured at an unlisted temperature: a = 2.992 Å (Acta Metallurgica 41, 863, 1993; COD 1527371). The relaxed volume is 0.4% smaller."], "notes_on_the_results": {"notes": ["Relaxed RuAl: space group Pm-3m, 2 atoms in the primitive cell, 13.34 Å³ per atom, 7.97 g/cm³", "Neighbours: Ru has 8 Al at 2.59 Å and 6 Ru at 2.99 Å. Al has 8 Ru at 2.59 Å and 6 Al at 2.99 Å.", "Formation energy: −0.634 eV per atom, from hcp Ru (space group P6_3/mmc) and fcc Al (space group Fm-3m).", "Magnetism: no moments. No lower state came from starting with parallel spins.", "Band gap (vdW-DF3-opt2): none, so it is a metal. The density of states at the Fermi level, averaged over about 0.1 eV, is 0.81 per eV per atom."]}, "run_times": {"this_calculation": ["VASP, vdW-DF3-opt2 single point, 3 runs (2 atoms, light settings): from 10 s (1,458 k-points) to 14 s (1,458 k-points, spin-polarised) on 16 vCPUs, summing to 36 s.", "The learned potential PET-OMat, finite-difference Hessian to precondition DFT's relaxation, 2 runs (2 atoms): 8 s each on 4 vCPUs (Intel Xeon).", "VASP, vdW-DF3-opt2 relaxation, 2 runs (2 atoms, 3 steps): 31 s (13×13×13 k-mesh) and 42 s (4,394 k-points) on 16 vCPUs (AMD EPYC).", "VASP, vdW-DF3-opt2 single point with band energies (2 atoms, 1,458 k-points, bands at 146 k-points): 18 s on 16 vCPUs (Intel Xeon).", "Together these used 35 vCPU-minutes."]}}